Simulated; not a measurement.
{"formula": "EuAl2Se4", "space_group": "Cccm", "property": "magnetic ground state among collinear orders", "method": {"name": "r²SCAN+rVV10", "program": "dft", "known_error": "On compounds whose moments are Eu's in our tests, it told rightly whether a magnet has a net moment or is an antiferromagnet in 40 of 65, gave a net moment to 25 of the 51 antiferromagnets, and gave moments to all 6 that have no magnetic order. Its competing phases and elements may have used one too. Put on one zero, their energies agreed within 0.13 meV per atom in nine of ten, but about one magnetic run in fifty ended in another state."}, "notes": ["The moments are spins alone, and a site's is that within a sphere whose radius is about 0.4 of its atom's shortest bond.", "r²SCAN can make the volume of a compound of divalent Eu 5% too small.", "r²SCAN puts europium's filled 4f states too high, so the real gap may be much wider than r²SCAN's."], "caution": "Some of these results are doubtful; see the notes after them.", "structure": {"cell": {"a": 6.209, "b": 10.79, "c": 10.825}, "sites": [["Eu", "4a", 0, 0, 0.25], ["Al", "8l", 0.0012, 0.2595, 0], ["Se", "8k", 0.25, 0.25, 0.1692], ["Se", "8l", 0.236, 0.9187, 0]], "relaxed_in": "r²SCAN+rVV10", "starting_structure": "a calculated one from the Materials Project"}, "values": {"magnetic_order": "ferromagnetic", "kind_of_order_is_decided_in_this_method": false, "net_moment_μB_per_formula_unit": 7.0, "magnetisation_T": 0.45, "site_moments_μB": {"Eu": 6.92}, "list_of_orders": [{"order": "parallel spins", "energy_meV_per_magnetic_atom": 0}, {"order": "spins opposed in none of the Eu–Eu pairs at 5.41 Å, none at 6.21 Å and all at 6.22 Å", "energy_meV_per_magnetic_atom": 0.1}, {"order": "spins opposed in none of the Eu–Eu pairs at 5.41 Å, all at 6.21 Å and half at 6.22 Å", "energy_meV_per_magnetic_atom": 0.2}, {"order": "spins opposed in half of the Eu–Eu pairs at 5.41 Å, none at 6.21 Å and none at 6.22 Å", "energy_meV_per_magnetic_atom": 0.2}]}, "ground_state": {"method": "r²SCAN+rVV10", "program": "dft", "energy_above_hull_meV_per_atom": 0}, "notes_on_the_results": {"notes": ["By their coarse meshes of k-points, the list's energies can be several meV off.", "The lowest orders that were compared lie within 1 meV per magnetic atom of each other, so in this method the crystal would order only below about 10 K, if at all, unless other pairs of spins couple more strongly.", "The magnetic order is undecided, since the lowest states are too close to rank with confidence. One of them has opposed spins and no net moment, and the values are for another. The pairs that Se bridges at over 140° are Eu–Se–Eu at 6.22 Å (149°).", "This is the lowest state found from nine collinear starts. The list's distances and energies, per Eu, are from rougher runs with fewer k-points, on the structure relaxed from parallel spins. With the full k-points, and relaxed only where that promised a gain, the best other state lies 0.1 meV per Eu higher. The gap depends on the order: in r²SCAN+rVV10 and on the same k-points, another state, with opposed spins and no net moment, has a gap that is 0.14 eV wider. The list leaves out further states, from +0.3 up."]}}